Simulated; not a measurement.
{"formula": "RbCaFe4As4", "space_group": "P4/mmm", "property": "surface energy and work function", "of": {"face": "(0 0 1)", "termination": "half a plane of Rb, with As at 2.25 Å beneath it as cut"}, "method": {"name": "r²SCAN on a slab", "program": "dft", "known_error": "In our r²SCAN tests on four faces of Fe and Ni, work functions were 0.25 to 1.0 eV too low, and Fe's mean surface energy matched measurement; other magnets' are untested."}, "notes": ["The slab was started in the crystal's magnetic order, and no other was tried at the face.", "The surface stress is rough: in our test on one face of a metal, it went from 0.8 to 1.9 N/m with the mesh and the thickness.", "The moments are sizes, for each element's outermost atoms, however deep those lie. Each is within a sphere whose radius is about 0.4 of its atom's shortest bond, so a change in that bond at the face changes the value by that alone.", "The cut leaves half of one plane on each side, and a face that ends in a whole plane can have very different values.", "The cut breaks 26.2 Rb–As (3.53 to 3.60 Å) bonds per nm², for the two new faces together.", "The slab is bare and stoichiometric. A learned potential (PET-OMat) chose its cut and starting positions, from which r²SCAN relaxed it. A reconstruction may have been missed, and no other thickness was tried.", "The remaining notes are on the crystal's structure and ground state.", "r²SCAN puts the magnetic metals Cr, Fe and Co too low in energy beside many of their compounds, so one that has been made can seem unstable, most of all where that element is among its competing phases.", "In square sheets of Fe in tetrahedra, r²SCAN gives moments that are too large, and often a gap. Real crystals with such sheets are mostly metals, with smaller moments or, as in FeSe and LiFeAs, no magnetic order.", "r²SCAN can give a metal moments that are too large, or that the real one lacks, and can choose the wrong order."], "caution": "Some of these results are doubtful; see the notes after them.", "values": {"surface_energy_J_per_m2": 0.37, "work_function_eV": 0.96, "tensile_surface_stress_averaged_over_directions_N_per_m": 0.0, "outer_atoms_move_out_from_slab_middle_A": {"Rb": -0.38}, "moment_within_spheres_of_topmost_atoms_μB": {"Fe": 2.86}, "their_moment_within_spheres_in_the_crystal_μB": {"Fe": 2.85}}, "structure": {"cell": {"a": 3.911, "c": 13.468}, "sites": [["Rb", "1a", 0, 0, 0], ["Ca", "1d", 0.5, 0.5, 0.5], ["Fe", "4i", 0, 0.5, 0.272], ["As", "2g", 0, 0, 0.3804], ["As", "2h", 0.5, 0.5, 0.1669]], "relaxed_in": "r²SCAN", "starting_structure": "a calculated one from the Materials Project", "slab": {"atoms": 20, "thickness_A": 13.5, "surface_cell": {"a": 5.43, "b": 5.62, "gamma": 90.0}}}, "ground_state": {"method": "r²SCAN", "program": "dft", "energy_above_hull_meV_per_atom": 25, "magnetic_order": "antiferromagnetic"}, "notes_on_the_results": {"notes": ["A work function as low as this is doubtful, and the real one is probably higher.", "The atoms of so soft a crystal can stay where the learned potential left them, with forces under the limit, so the outer atoms' moves are unsure.", "The remaining notes are on the crystal's structure and ground state.", "In its magnetic order, a distortion strains the crystal by up to 1.7%, which is averaged out in the structure that is given."]}, "run_times": {"this_property": ["The learned potential PET-OMat, first guess at the structure, which DFT may not use (20 atoms): 6 s on 4 vCPUs (AMD EPYC).", "The learned potential PET-OMat, screening and relaxations of candidate slabs, 3 runs (at most 96 atoms): from 53 s (1 face) to 1.9 min (8 faces) on 16 vCPUs, summing to 3.8 min.", "r²SCAN relaxation in a fixed cell, 4 runs (spin-polarised, cell with vacuum): from 91 s (20 atoms, 49 k-points, 4 steps) to 32 min (60 atoms, 15 k-points, 12 steps) on 16 vCPUs (Intel Xeon), summing to 45 min.", "r²SCAN single point, 7 runs (spin-polarised): from 52 s (20 atoms, 500 k-points) to 12 min (60 atoms, 28 k-points, cell with vacuum) on 16 vCPUs (Intel Xeon), summing to 31 min.", "Together these used 21 vCPU-hours.", "These runs were for 4 cuts of its faces together."]}}